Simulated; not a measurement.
{"reaction": "S(OEt)2 → SH(OEt) + MeCHO", "what": "β-Hydride elimination from OEt in diethoxosulfur, in the gas", "ligands": {"OEt": "ethoxo"}, "about": "Each species is calculated as one uncharged molecule in vacuum, in its lowest form found, whatever its form in a real solid, liquid or vapour. Molecules are chosen to fill series, and some have never been made.", "series": ["β-Hydride elimination from OEt in M(OEt)2, in the gas", "β-Hydride elimination from X in SX2, in the gas"], "method": {"program": "The DFT code, in Gaussian basis sets, with all electrons and scalar relativity (X2C).", "structures": "Shapes, conformers and spins were searched with the learned potential OrbMol-v2. The lowest few of each spin were then relaxed in PBE0-D3(BJ), which also gave the harmonic vibrations. That used x2c-TZVPPall on C and H, and the energies' basis on other atoms.", "energies": "Single points on those structures, each with a search for lower electronic states, in x2c-TZVPPall (quadruple zeta from K on) with added diffuse functions, and with no counterpoise correction. Open shells are unrestricted, and so is a singlet where that lowers it. Each species has the spin that is lowest in ωB97M-V, which is the main method. ωB97M(2) is a double hybrid.", "CCSD(T)": "On restricted Hartree–Fock orbitals, in x2c-TZVPPall, plus MP2's change on going to x2c-QZVPPall with added diffuse functions. Hf to Hg instead have cc-pwCVTZ-PP and cc-pwCVQZ-PP, with core potentials. The valence is correlated, with any shells just under it, and the rest is frozen. It isn't extrapolated to a complete basis.", "thermal_terms": "An ideal gas at 1 bar, of rigid rotors with PBE0-D3(BJ)'s unscaled harmonic vibrations. The entropy of modes under about 100 cm⁻¹ is damped by Grimme's formula. Only one conformer counts, so entropies and free energies of floppy molecules are rough. All the methods share these terms, and the spin–orbit shift.", "charges_and_bond_orders": "Intrinsic charges and spin populations come from the DFT code's own form of intrinsic atomic orbitals, and bond orders are Wiberg–Mayer indices in similar orbitals.", "spin_orbit_coupling": "Only degenerate radicals' first-order lowering is counted, from their PBE0 orbitals, or for a free atom from the DFT code's built-in PBE atom."}, "check_against_measurements": "This kind of step is unchecked, as the check had no such case. On 16 measured enthalpies of reductive elimination (of H2, CH4, SiH4 or a halogen, mostly from groups 13 and 14), ωB97M-V is off by a mean of 11 kJ/mol (3.7%), and passes the marks that were set beforehand.", "check_of_the_search": "Of 139 random reactions that were searched again, with 2.5 times the effort and other random starts, 0 of 263 species and 2 of 32 saddles came out over 4 kJ/mol lower. The largest fall in a barrier was 41 kJ/mol (13%). The reaction enthalpies moved by a mean of 0.1 kJ/mol (0.04%). That leaves out 1 whose repeat hadn't ended.", "products_less_reactants": {"enthalpy_at_298_K_kJ_per_mol": {"ωB97M-V": 17.6, "PBE0-D3(BJ)": 22.5, "r²SCAN-D4": 21.1, "ωB97M(2)": 17.9, "CCSD(T)": 15.0}, "agreement": "The 5 values agree on its sign. They span 7 kJ/mol, or 42% of ωB97M-V's.", "its_parts_kJ_per_mol": {"ωB97M-V electronic energy": 34.1, "spin–orbit shift": 0.0, "PBE0-D3(BJ) zero-point energy": -19.4, "heating to 298 K": 2.8}, "PBE0-D3(BJ)_entropy_at_298_K_J_per_mol_K": 184, "ωB97M-V_Gibbs_energy_at_1_bar_kJ_per_mol": {"298 K": -37, "500 K": -77, "700 K": -116}, "D3(BJ)_dispersion's_part_of_PBE0's_value_kJ_per_mol": 7.7}, "barrier": {"path": "One step, in the reactant's spin, in which a hydrogen moves from the ligand's β carbon to the centre, through a four-membered ring. No other mechanism was searched, and one may be faster.", "search": "It's the lowest found in 32 tries with the learned potential OrbMol-v2, refined in PBE0-D3(BJ). It was followed downhill to both sides in PBE0-D3(BJ) too.", "check_against_measurements": "This reaction counts as unchecked, as the check had too few cases like it. A check on 9 measured activation energies (of β-hydride elimination from alkyls of B, Al and Ga, and of the decay of SiH4, Si2H6 and GeH4) missed its marks, as only 5 gave a saddle in PBE0. With ωB97M-V added for such saddles, 9 of the same cases give one, and ωB97M-V is off by a mean of 10 kJ/mol (6.3%), and most on Si2H6, whose saddle lies under its products. Its changes between like molecules are 83% off, and too few are clear for a verdict.", "from_the_separate_reactants_to_the_saddle_without_tunnelling": {"enthalpy_at_298_K_kJ_per_mol": {"ωB97M-V": 228.3, "PBE0-D3(BJ)": 202.6, "r²SCAN-D4": 181.8, "ωB97M(2)": 220.7, "CCSD(T)": 216.5}, "agreement": "The 5 values agree on its sign. They span 47 kJ/mol, or 20% of ωB97M-V's.", "its_parts_kJ_per_mol": {"ωB97M-V electronic energy": 245.5, "spin–orbit shift": 0.0, "PBE0-D3(BJ) zero-point energy": -15.9, "heating to 298 K": -1.3}, "PBE0-D3(BJ)_entropy_at_298_K_J_per_mol_K": -4, "ωB97M-V_Gibbs_energy_at_1_bar_kJ_per_mol": {"298 K": 230, "500 K": 230, "700 K": 230}, "D3(BJ)_dispersion's_part_of_PBE0's_value_kJ_per_mol": 0.3}, "saddle_in_PBE0-D3(BJ)": {"imaginary_wavenumber_cm⁻¹": 540, "breaking": [{"bond": "C–H", "length_Å": 1.3, "order": 0.5}, {"bond": "S–O", "length_Å": 2.091, "order": 0.47}], "forming": [{"bond": "S–H", "length_Å": 1.675, "order": 0.39}], "moving_hydrogen's_intrinsic_charge_e": 0.12, "centre's_intrinsic_charge_e": 0.45, "atoms_Å": "S 0.000 0.000 0.000; C -0.524 -2.052 -2.609; C -0.848 -0.663 -2.113; O 0.110 0.214 -2.077; H -0.339 -2.011 -3.686; H 0.379 -2.418 -2.121; H -1.346 -2.746 -2.425; H -1.840 -0.269 -2.392; H -1.143 -0.867 -0.864; C 0.943 2.525 2.232; C -0.050 1.392 2.234; O 0.484 0.263 1.527; H 0.558 3.361 2.819; H 1.123 2.875 1.214; H 1.893 2.209 2.665; H -0.992 1.684 1.762; H -0.253 1.040 3.247"}}, "rates": {"method": "Transition-state theory for this one path, with no tunnelling or recrossing. It's capped where the step or its reverse would outrun the collisions of hard spheres 5 Å across. It's the forward rate alone, in the high-pressure limit, so a small molecule at a reactor's pressure can be far slower, and a surface far faster. The rates aren't checked against measurements, and an error of 10 kJ/mol changes one 8-fold at 300 °C. The methods share their entropies, whose error can be tenfold too, and isn't in the spread.", "200 °C": {"log10_of_the_rate_per_s": {"ωB97M-V": -12.4, "PBE0-D3(BJ)": -9.5, "r²SCAN-D4": -7.2, "ωB97M(2)": -11.5, "CCSD(T)": -11.1}, "spread_across_methods_in_powers_of_ten": 5.1, "in_ωB97M-V": {"set_by": "the saddle", "ΔH_kJ_per_mol": 228, "log10_of_the_prefactor_of_exp(−ΔH/RT)_per_s": 12.8}}, "300 °C": {"log10_of_the_rate_per_s": {"ωB97M-V": -7.8, "PBE0-D3(BJ)": -5.5, "r²SCAN-D4": -3.6, "ωB97M(2)": -7.2, "CCSD(T)": -6.8}, "spread_across_methods_in_powers_of_ten": 4.2, "in_ωB97M-V": {"set_by": "the saddle", "ΔH_kJ_per_mol": 228, "log10_of_the_prefactor_of_exp(−ΔH/RT)_per_s": 12.9}}, "400 °C": {"log10_of_the_rate_per_s": {"ωB97M-V": -4.7, "PBE0-D3(BJ)": -2.7, "r²SCAN-D4": -1.1, "ωB97M(2)": -4.1, "CCSD(T)": -3.8}, "spread_across_methods_in_powers_of_ten": 3.6, "in_ωB97M-V": {"set_by": "the saddle", "ΔH_kJ_per_mol": 228, "log10_of_the_prefactor_of_exp(−ΔH/RT)_per_s": 13.0}}}, "species": [{"species": "S(OEt)2", "name": "diethoxosulfur", "formula": "C4H10O2S", "spin": "singlet", "starts_relaxed": {"by the learned potential": 32, "by DFT, until clearly higher": 3}, "in_PBE0-D3(BJ)": {"bonds_to_the_centre": [{"ligand": "OEt", "count": 2, "distances_Å": {"S–O": 1.628}, "bond_order": 0.91, "relaxed_force_constant_N_per_m": 409, "ligand's_intrinsic_charge_e": -0.31}], "angles_degrees": {"O–S–O": [104]}, "centre's_charge_e": {"intrinsic": 0.62, "Bader": 1.14}, "dipole_moment_D": 1.53, "highest_filled_level_eV": -6.22, "orbital_gap_eV": 6.07, "zero_point_energy_kJ_per_mol": 373.5, "entropy_at_298_K_J_per_mol_K": 394, "strongest_harmonic_infrared_bands_[cm⁻¹,km/mol]": [[781, 108], [914, 160], [1062, 173], [1075, 49], [3140, 84]], "atoms_Å": "S 0.000 0.000 0.000; C 0.162 -3.854 -0.547; C -0.018 -2.585 0.243; O 0.248 -1.479 -0.633; H -0.528 -3.887 -1.391; H 1.180 -3.931 -0.931; H -0.030 -4.719 0.091; H -1.036 -2.489 0.630; H 0.675 -2.541 1.087; C 3.577 0.977 1.194; C 2.500 0.676 0.187; O 1.326 0.266 0.906; H 4.488 1.290 0.681; H 3.807 0.094 1.792; H 3.267 1.777 1.867; H 2.799 -0.130 -0.488; H 2.253 1.553 -0.418"}}, {"species": "SH(OEt)", "name": "ethoxohydridosulfur", "formula": "C2H6OS", "spin": "singlet", "starts_relaxed": {"by the learned potential": 32, "by DFT, until clearly higher": 3}, "in_PBE0-D3(BJ)": {"bonds_to_the_centre": [{"ligand": "H", "count": 1, "distances_Å": {"S–H": 1.352}, "bond_order": 0.95, "relaxed_force_constant_N_per_m": 392, "ligand's_intrinsic_charge_e": 0.1}, {"ligand": "OEt", "count": 1, "distances_Å": {"S–O": 1.645}, "bond_order": 0.92, "relaxed_force_constant_N_per_m": 404, "ligand's_intrinsic_charge_e": -0.3}], "angles_degrees": {"H–S–O": [99]}, "centre's_charge_e": {"intrinsic": 0.2, "Bader": 0.6}, "dipole_moment_D": 1.78, "highest_filled_level_eV": -6.91, "orbital_gap_eV": 6.28, "zero_point_energy_kJ_per_mol": 208.3, "entropy_at_298_K_J_per_mol_K": 315, "strongest_harmonic_infrared_bands_[cm⁻¹,km/mol]": [[924, 46], [1087, 77], [1139, 36], [3023, 30], [3141, 38]], "atoms_Å": "S 0.000 0.000 0.000; H 0.085 0.476 -1.262; C 0.856 3.295 1.898; C 1.131 2.092 1.036; O -0.114 1.430 0.805; H 1.786 3.833 2.090; H 0.160 3.974 1.405; H 0.427 2.995 2.855; H 1.824 1.397 1.520; H 1.565 2.384 0.073"}}, {"species": "MeCHO", "name": "acetaldehyde", "formula": "C2H4O", "smiles": "CC=O", "spin": "singlet"}], "run_times": ["search over shapes, conformers and spins, with the learned potential OrbMol-v2, 3 runs (7 to 17 atoms): 18 to 73 s each on 4 vCPUs (AMD EPYC).", "PBE0-D3(BJ) relaxations and vibrations, in the DFT code (17 atoms): 106 s on 8 vCPUs (AMD EPYC).", "single points in four functionals, with PBE0's charges and bond orders, in the DFT code, 2 runs (17 atoms): 56 to 133 s each on 8 vCPUs (AMD EPYC).", "PBE0-D3(BJ) relaxations and vibrations, in the DFT code, 2 runs (7 to 10 atoms): 23 to 54 s each on 4 vCPUs (AMD EPYC).", "single points in four functionals, with PBE0's charges and bond orders, in the DFT code, 2 runs (7 to 10 atoms): 18 to 45 s each on 4 vCPUs (AMD EPYC).", "CCSD(T) in a triple-zeta basis, and MP2 in a quadruple-zeta one, in the DFT code, 2 runs (17 atoms): 138 to 227 s each on 16 vCPUs (AMD EPYC).", "CCSD(T) in a triple-zeta basis, and MP2 in a quadruple-zeta one, in the DFT code (10 atoms): 23 s on 8 vCPUs (AMD EPYC).", "CCSD(T) in a triple-zeta basis, and MP2 in a quadruple-zeta one, in the DFT code (7 atoms): 10 s on 4 vCPUs (AMD EPYC).", "search for the saddle point, with the learned potential OrbMol-v2 (17 atoms): 415 s on 4 vCPUs (AMD EPYC).", "PBE0-D3(BJ) saddle search and vibrations, in the DFT code (17 atoms): 224 s on 8 vCPUs (AMD EPYC)."]}